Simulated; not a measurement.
{"subject": "A step of wet etching: the Si–Si bond of SiH₂(SiH₃)–SiH₃, attacked in water by water, with no further water molecules", "context": "The cluster is a free molecule that stands for one site of silicon, with no lattice to hold it. The etchant is met in rinses and every aqueous bath. Clusters and etchants are crossed systematically, so this needn't be a workable etch, and one step's rate isn't a film's etch rate.", "cluster_smiles": "[SiH3][SiH2:1][SiH3:2]", "etchant_smiles": "[OH2:3]", "numbered_atoms": "1 is the centre, 2 leaves it, and 3 or an atom like it attacks. Protons on N, O, S and halogens are free to move, so the names are of the starting forms.", "total_charge": 0, "method": {"search": "A learned potential (OrbMol-v2), with a correction for the solvent that we fitted to DFT, searched at random for the complexes, intermediates and saddles, with protons passing directly or by way of the other molecules. It kept only paths on which the named etchant breaks the named bond, though a water may bind the centre too, and which leave the cluster's other bonds whole. So an attack by another of the molecules, on another bond or on a capping group may be faster. Most of that search ran on a quicker network that we taught to copy the potential, which then refined the lowest. All structures are closed shells, so no path by way of radicals, or of the solid's own electrons and holes, was searched.", "structures_and_vibrations": "B3LYP-D4 in PySCF, in a C-PCM continuum of water with SMD's radii (but at least 2 Å for metals), then converged the lowest candidates, followed each saddle downhill to both its ends by relaxations in short steps, and gave the vibrations, by differences of its forces. Its basis is def2-SVP on H to F, and def2-TZVP on heavier atoms without the main groups' f functions, with diffuse functions on N, chalcogens and halogens. Every structure, vibration and energy here is from DFT or beyond. ", "energies": "Final energies are single points by PySCF, in the def2-TZVPD basis with density fitting, in SMD's continuum of water at 25 °C, with SMD18's radii for Br and I and at least 2 Å for each metal. Elements past Kr have def2's scalar-relativistic core potentials, and there is no other relativity, no spin–orbit coupling and no counterpoise correction. The second continuum is C-PCM, with 1.2 times the van der Waals radii (1.32 Å for H, and at least 2.4 Å for metals) and no surface tensions. The values in a vacuum are on the same structures. There most ions with two or more negative charges don't bind their last electrons, which only the basis holds in. CCSD(T) is a composite estimate of its basis limit in a vacuum, with ωB97M-V's solvation energy added: Hartree–Fock in quadruple zeta, MP2's correlation extrapolated from triple and quadruple zeta (both by PySCF), and Psi4's DLPNO-CCSD(T) less its local MP2 in triple zeta, with its normal cut-offs, but for a tight one on pairs and looser ones on triples. The bases are jun-cc-pV(n+d)Z for H, B to F and Al to Cl, cc-pwCVnZ for the d block, and aug-cc-pwCVnZ less its highest diffuse shell for the heavier p block, with core potentials from Cu on. The d block's outer cores and the heavier p block's d shells are correlated, and other cores are frozen. On 14 small reactions of ours, the local approximation was 0.014 eV (0.6% of their mean size) from canonical CCSD(T) on average, and at most 0.04 eV (3%), and bound every complex a little too weakly.", "charges_and_bond_orders": "Charges, Wiberg's bond orders (both in intrinsic atomic orbitals) and frontier levels are ωB97M-V's in SMD. Atoms are numbered by their lines in that point's own structure, and angles are in degrees.", "free_energies": "A free energy adds to each method's energy the zero-point and thermal terms of a rigid rotor and harmonic oscillator, with Grimme's free-rotor entropy for soft modes, at 1 mol/L. Each state is the lowest arrangement that was found for it, with no symmetry number or entropy of conformers, so values are for one bond. Changes of conformer and of hydrogen bonds, the moves of protons away from an intermediate's centre or within the reactants' and products' complexes, and a metal's uptake of water are all taken to be fast.", "barriers_and_rates": "The barrier is the largest rise in free energy along the path, from the separate reactants, their complex, or any intermediate that is reached before that rise's top. B3LYP-D4, with estimated thermal terms, judges which minima off the path are so reached. But where such a minimum seemed deep enough to raise the barrier, and its way in lay within about 30 kJ/mol of that top, ωB97M-V at 25 °C settles it for all methods. Every method's barrier is along the path that is lowest by ωB97M-V, which needn't be its own lowest. Rates are Eyring's, with no tunnelling or recrossing. The continuum is that of pure water at 25 °C at every temperature, which is a rough stand-in for a hot or concentrated bath, and its own entropy is counted in the energy. Bringing molecules together costs a gas's entropy here, so a barrier from the separate reactants probably grows too fast with temperature, by roughly 15 kJ/mol in 100 K, and these rates give no reliable activation energy."}, "known_errors": "These calculations missed their check against measurements, in every method. On 31 measured rates of molecules in water, ωB97M-V's barriers are 13 kJ/mol (17%) off on average, which is over a hundredfold in rate. It orders 49 of 53 clearly different pairs of molecules' rates rightly, but its differences are about as far off as the measured ones are large. Against 19 etch rates of Si, Ge and their compounds, each taken as one site's barrier, it's 27 kJ/mol (30%) off, and orders only 16 of 21 clear pairs rightly, so it doesn't predict selectivities. Its 22 activation energies are 30 kJ/mol (51%) too low on average. No molecule tested an oxidation, fluoride's attack on Si, or any bond of Si or Ge but Si–O, and nothing tested HfO₂, ZrO₂, a low-k film or any III–V compound but AlN. For Si–Si and Si–H bonds, ωB97M-V's barriers are 4 kJ/mol (5%) off on average against five etch rates of silicon, in baths with no oxidant. In our own tests, three new searches in place of the one, with an earlier and less thorough way of following them up, moved 102 barriers by 4 kJ/mol (6%) on average, 13 of them by over 10, and by at most 26. Converging and vibrating the structures again in a triple-zeta basis on every atom moved 21 smaller cases' barriers by 1.2 kJ/mol (1.4%) on average, and by at most 4. The forces leave out the grid's response. Adding it, on a finer grid, moved 34 structures' free energies by 0.3 kJ/mol on average (0.4% of a typical barrier), and by at most 3.", "separate_reactants": {"about": "The zero of every level is the cluster alone at 1 mol/L, and the etchant together with its waters at 55.3 mol/L, each in the continuum.", "cluster": {"centre": "Si2", "centre's_charge": 0.2, "centre's_neighbours": [{"atoms": "Si2–Si3", "group": "SiH₃, which leaves", "length_ang": 2.348, "bond_order": 1.01, "charge": 0.4}, {"atoms": "Si2–Si1", "group": "SiH₃", "length_ang": 2.347, "bond_order": 1.01, "charge": 0.4, "angle_from_the_leaving_atom": 111}, {"atoms": "Si2–H7", "group": "H", "length_ang": 1.489, "bond_order": 0.96, "charge": -0.11, "angle_from_the_leaving_atom": 110}, {"atoms": "Si2–H8", "group": "H", "length_ang": 1.489, "bond_order": 0.96, "charge": -0.11, "angle_from_the_leaving_atom": 110}], "highest_filled_eV": -9.796, "lowest_empty_eV": 1.121}, "etchant_with_its_waters": {"molecules": "H₂O", "highest_filled_eV": -11.678}}, "mechanism": "direct: no adduct of the new group was found to lie on the path", "lowest_path_found": [{"point": "the reactants' complex", "molecules": "Si₃H₈ + H₂O", "free_energy_at_25_C_kJ_per_mol": {"ωB97M-V": 11.3, "PBE0-D3(BJ)": 10.0, "r²SCAN-D4": 11.2, "LC-ωPBE-D3(BJ)": 10.9, "CCSD(T)": 11.9, "ωB97M-V in C-PCM": 15.0}, "energy_without_thermal_terms_by_ωB97M-V_kJ_per_mol": -7.8, "centre": "Si2", "centre's_charge": 0.19, "centre's_neighbours": [{"atoms": "Si2–Si3", "group": "SiH₃, which leaves", "length_ang": 2.347, "bond_order": 1.01, "charge": 0.4}, {"atoms": "Si2–Si1", "group": "SiH₃", "length_ang": 2.348, "bond_order": 1.01, "charge": 0.4, "angle_from_the_leaving_atom": 111}, {"atoms": "Si2–H8", "group": "H", "length_ang": 1.489, "bond_order": 0.96, "charge": -0.11, "angle_from_the_leaving_atom": 109}, {"atoms": "Si2–H9", "group": "H", "length_ang": 1.489, "bond_order": 0.96, "charge": -0.11, "angle_from_the_leaving_atom": 110}], "imaginary_modes_counted_as_real_per_cm": ["84i"]}, {"point": "saddle 1", "what": "Between the two ends of its descents, Si2–O4 forms, Si2–Si3 breaks and H14 moves from O4 to Si3.", "unstable_mode_per_cm": "248i", "that_mode_mostly_changes": ["Si3–H14"], "free_energy_at_25_C_kJ_per_mol": {"ωB97M-V": 176.2, "PBE0-D3(BJ)": 176.7, "r²SCAN-D4": 175.7, "LC-ωPBE-D3(BJ)": 193.2, "CCSD(T)": 189.3, "ωB97M-V in C-PCM": 179.3}, "energy_without_thermal_terms_by_ωB97M-V_kJ_per_mol": 147.5, "centre": "Si2", "centre's_charge": 0.67, "centre's_neighbours": [{"atoms": "Si2–Si3", "group": "SiH₃, which leaves", "length_ang": 3.056, "bond_order": 0.33, "charge": -0.13}, {"atoms": "Si2–Si1", "group": "SiH₃", "length_ang": 2.331, "bond_order": 1.0, "charge": 0.4, "angle_from_the_leaving_atom": 80}, {"atoms": "Si2–O4", "group": "OH₂", "length_ang": 1.819, "bond_order": 0.49, "charge": -0.66, "hydrogen_bonds_accepted": 0, "angle_from_the_leaving_atom": 75}, {"atoms": "Si2–H8", "group": "H", "length_ang": 1.477, "bond_order": 0.93, "charge": -0.13, "angle_from_the_leaving_atom": 79}, {"atoms": "Si2–H9", "group": "H", "length_ang": 1.496, "bond_order": 0.86, "charge": -0.17, "angle_from_the_leaving_atom": 165}], "other_changing_bonds": [{"atoms": "Si3–H14", "length_ang": 2.363, "bond_order": 0.11}]}, {"point": "the products' complex", "molecules": "Si₂H₆O + SiH₄", "free_energy_at_25_C_kJ_per_mol": {"ωB97M-V": -48.4, "PBE0-D3(BJ)": -28.8, "r²SCAN-D4": -39.4, "LC-ωPBE-D3(BJ)": -36.4, "CCSD(T)": -41.0, "ωB97M-V in C-PCM": -48.8}, "energy_without_thermal_terms_by_ωB97M-V_kJ_per_mol": -68.3, "centre": "Si2", "centre's_charge": 0.86, "centre's_neighbours": [{"atoms": "Si2–Si3", "group": "SiH₄, which leaves", "length_ang": 4.199, "bond_order": 0, "charge": 0.57}, {"atoms": "Si2–Si1", "group": "SiH₃", "length_ang": 2.354, "bond_order": 0.96, "charge": 0.34}, {"atoms": "Si2–O4", "group": "OH", "length_ang": 1.669, "bond_order": 0.74, "charge": -0.91, "hydrogen_bonds_accepted": 0}, {"atoms": "Si2–H8", "group": "H", "length_ang": 1.488, "bond_order": 0.9, "charge": -0.18}, {"atoms": "Si2–H9", "group": "H", "length_ang": 1.483, "bond_order": 0.93, "charge": -0.15}]}], "barrier": {"at_25_C_kJ_per_mol": {"ωB97M-V": 176.2, "PBE0-D3(BJ)": 176.7, "r²SCAN-D4": 175.7, "LC-ωPBE-D3(BJ)": 193.2, "CCSD(T)": 189.3, "ωB97M-V in C-PCM": 179.3}, "range_over_the_methods_kJ_per_mol": 17.5, "that_range_as_percent_of_ωB97M-V's_barrier": 10, "by_ωB97M-V_it_runs": "from the separate reactants to saddle 1", "its_parts_by_ωB97M-V_kJ_per_mol": {"energy_in_a_vacuum": 174.1, "the_continuum": -26.5, "zero_point_energy": 4.3, "thermal_enthalpy": -2.8, "minus_T_times_entropy": 27.2}, "the_same_rise_by_the_structures'_B3LYP-D4_kJ_per_mol": 190.3}, "rates": [{"celsius": 25, "barrier_by_ωB97M-V_kJ_per_mol": 176.2, "log10_of_the_rate_per_second_in_pure_water": {"ωB97M-V": -18.1, "PBE0-D3(BJ)": -18.2, "r²SCAN-D4": -18.0, "LC-ωPBE-D3(BJ)": -21.0, "CCSD(T)": -20.4, "ωB97M-V in C-PCM": -18.6}}, {"celsius": 80, "barrier_by_ωB97M-V_kJ_per_mol": 181.1, "log10_of_the_rate_per_second_in_pure_water": {"ωB97M-V": -13.9, "PBE0-D3(BJ)": -14.0, "r²SCAN-D4": -13.8, "LC-ωPBE-D3(BJ)": -16.4, "CCSD(T)": -15.9, "ωB97M-V in C-PCM": -14.4}}, {"celsius": 160, "barrier_by_ωB97M-V_kJ_per_mol": 188.0, "log10_of_the_rate_per_second_in_pure_water": {"ωB97M-V": -9.7, "PBE0-D3(BJ)": -9.8, "r²SCAN-D4": -9.7, "LC-ωPBE-D3(BJ)": -11.8, "CCSD(T)": -11.3, "ωB97M-V in C-PCM": -10.1}}], "net_reaction": {"about": "That bond's reaction with the neutral reagent, between separate molecules in the continuum with no explicit water, each at 1 mol/L but for water, which is pure. Against eight measured equilibria, ωB97M-V's net reactions are 28 kJ/mol (109%) too favourable for the four in which HF replaces a borate's OH, and 6 (47%) off on average for the rest.", "smiles": "O + [SiH3][SiH2][SiH3] >> O[SiH2][SiH3] + [SiH4]", "free_energy_at_25_C_kJ_per_mol": {"ωB97M-V": -72.9, "PBE0-D3(BJ)": -51.1, "r²SCAN-D4": -63.9, "LC-ωPBE-D3(BJ)": -58.8, "CCSD(T)": -66.5, "ωB97M-V in C-PCM": -77.0}, "energy_without_thermal_terms_by_ωB97M-V_kJ_per_mol": -57.0}, "starts_in_the_search": 16347, "series": ["Si–SiH₃, with H or SiH₃ on the centre, in which what changes is the number of SiH₃ groups on the centre", "Si(SiH₃)–SiH₃, with H or OH on the centre, in which what changes is the number of OH groups on the centre", "Si(SiH₃)–SiH₃, with H or F on the centre, in which what changes is the number of F groups on the centre", "MH₂ with two M′H₃ groups, one of which leaves, in which what changes is the elements M and M′", "SiH₂(SiH₃)–SiH₃ with each etchant"], "structures_ang": {"the separate cluster": ["Si 0.111 -1.782 0.814", "Si -0.860 0.305 0.353", "Si 0.521 1.559 -1.073", "H 0.327 -2.533 -0.451", "H 1.427 -1.596 1.481", "H -0.759 -2.597 1.703", "H -2.189 0.105 -0.289", "H -1.071 1.049 1.626", "H -0.070 2.893 -1.359", "H 0.709 0.839 -2.360", "H 1.854 1.757 -0.445"], "the reactants' complex": ["Si -1.161 -1.797 -0.018", "Si 0.521 -0.532 1.021", "Si -0.063 1.741 1.066", "O 1.035 0.456 -2.766", "H -1.450 -1.263 -1.374", "H -0.757 -3.223 -0.148", "H -2.410 -1.734 0.788", "H 1.802 -0.694 0.279", "H 0.726 -1.027 2.410", "H -0.194 2.249 -0.327", "H 0.967 2.553 1.767", "H -1.365 1.928 1.758", "H 1.757 0.178 -2.182", "H 0.592 1.163 -2.273"], "saddle 1": ["Si -0.463 1.929 0.296", "Si -0.077 -0.139 1.300", "Si 0.918 -0.713 -1.531", "O -1.126 -1.494 0.691", "H -1.688 1.817 -0.537", "H -0.684 2.997 1.311", "H 0.688 2.308 -0.558", "H 1.318 -0.541 1.574", "H -0.778 -0.167 2.621", "H 0.452 0.138 -2.689", "H 2.286 -0.134 -1.269", "H 1.286 -1.993 -2.253", "H -1.395 -2.257 1.246", "H -0.736 -1.751 -0.201"], "the products' complex": ["Si -1.691 -1.025 0.108", "Si -0.584 0.234 1.760", "Si 1.493 0.780 -1.848", "O 0.823 -0.499 2.276", "H -2.178 -2.312 0.673", "H -2.856 -0.262 -0.416", "H -0.779 -1.332 -1.027", "H -0.305 1.605 1.254", "H -1.421 0.341 2.980", "H 0.162 1.423 -1.730", "H 1.452 -0.261 -2.903", "H 2.511 1.803 -2.196", "H 1.851 0.153 -0.551", "H 1.521 -0.649 1.619"]}, "run_times": ["search by a learned potential (OrbMol-v2) plus a model of solvation, 2 runs (11 to 14 atoms): 46 to 788 s each on 16 vCPUs (AMD EPYC, Intel Xeon).", "convergence of saddles, with the descents to their ends, by B3LYP-D4 in C-PCM water, in PySCF (14 atoms): 230 s on 4 vCPUs (AMD EPYC).", "relaxation of the lowest candidates by B3LYP-D4 in C-PCM water, in PySCF, 7 runs (3 to 14 atoms): 15 to 171 s each on 4 vCPUs (AMD EPYC).", "vibrations by B3LYP-D4 in C-PCM water, in PySCF, 7 runs (3 to 14 atoms): 7 to 269 s each on 4 vCPUs (AMD EPYC).", "search by a learned potential (OrbMol-v2) plus a model of solvation, 3 runs (3 to 9 atoms): 10 to 26 s each on 4 vCPUs (AMD EPYC).", "def2-TZVPD single points in PySCF, in four functionals in SMD water, and in ωB97M-V also in C-PCM and a vacuum, 7 runs (3 to 14 atoms): 18 to 156 s each on 4 vCPUs (AMD EPYC)."]}